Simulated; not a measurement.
{"formula": "CoIn2", "space_group": "Fddd", "property": "lattice thermal conductivity", "of": {"temperature_K": 300}, "method": {"name": "harmonic phonons by finite displacements in r²SCAN", "program": "The DFT code for the forces and phonopy 4.13 for the interpolation, with our own scripts for the force constants and sums"}, "notes": ["The electrons are smeared by 0.15 eV, which weakens any anomaly that comes from the Fermi surface.", "The k-points can move a metal's low modes far: in our tests a denser mesh raised one by half in one metal, and made a large imaginary one real in another.", "r²SCAN can invent an imaginary mode in a magnetic metal: in our test it gave a stable ferromagnet (hcp Co) a large one, in two programs.", "The remaining notes are on the crystal's structure and ground state.", "r²SCAN puts the magnetic metals Cr, Fe and Co too low in energy beside many of their compounds, so one that has been made can seem unstable, most of all where that element is among its competing phases.", "r²SCAN can give a metal moments that are too large, or that the real one lacks, and can choose the wrong order."], "caution": "Some of these results are doubtful; see the notes after them.", "values": {"conductivity_W_per_m_K": null}, "structure": {"origin_choice": 2, "cell": {"a": 5.416, "b": 9.146, "c": 17.91}, "sites": [["Co", "16g", 0.125, 0.125, 0.2519], ["In", "16f", 0.125, 0.2897, 0.125], ["In", "16g", 0.125, 0.125, 0.5402]], "relaxed_in": "r²SCAN", "starting_structure": "a measured one from the Crystallography Open Database"}, "ground_state": {"method": "r²SCAN", "program": "dft", "energy_above_hull_meV_per_atom": 55, "magnetic_order": "antiferromagnetic", "kind_of_order_is_decided_in_this_method": false}, "notes_on_the_results": {"notes": ["No conductivity was calculated, since the Boltzmann equation needs every phonon to be real.", "Harmonic force constants are symmetric, but those from this crystal's frozen waves depart from that by up to 0.77 eV/Å², where under 0.01 is usual. So the waves' forces are unsound, perhaps because the electrons didn't keep one state as the atoms moved, and they don't show whether the crystal would distort. None of the spectrum's numbers counts as a value.", "The imaginary modes weren't calculated again with more k-points, although too few can make one where the bands are steep.", "There are imaginary modes at 4 of the 5 wavevectors that were calculated. The lowest calculated mode is 211i cm⁻¹ at Γ. It has 88% of its kinetic energy on In and 12% on Co. In moves furthest.", "The remaining notes are on the crystal's structure and ground state.", "The magnetic order is undecided, since the lowest states are too close to rank with confidence."], "on_the_method": {"known_error": "This calculation's forces are unsound, so the errors that the method had in our tests don't apply to it."}}, "run_times": {"this_property": ["r²SCAN single point, 47 runs (spin-polarised): from 41 s (12 atoms, 384 k-points) to 29 min (24 atoms, 192 k-points) on 16 vCPUs (AMD EPYC), summing to 11 h.", "phonopy, phonon spectrum and thermal properties from given force constants (12 atoms): 2 s on 4 vCPUs (Intel Xeon).", "phonopy, phonon density of states from given force constants (12 atoms): 1 s on 4 vCPUs (Intel Xeon).", "Together these used 174 vCPU-hours."]}}